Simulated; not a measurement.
{"formula": "NiPd3Se6", "space_group": "R3", "property": "band gap", "method": {"name": "HSE06, without phonons or spin–orbit coupling", "program": "dft", "known_error": "In our tests HSE06 left no gap in two magnets that are measured to have one of about 1 eV or more."}, "notes": ["The calculation keeps the crystal's symmetry, so it could miss a gap that needs orbitals or charges to order, or atoms to pair.", "The remaining notes are on the crystal's structure and ground state.", "Without a U, r²SCAN can turn an insulating sulfide or selenide with moments into a metal, as r²SCAN did GaV₄S₈ in our tests, though most such metals had no gap in HSE06 either."], "caution": "The crystal's structure or ground state is in some doubt; see the notes after the results.", "values": {"band_gap_eV": 0.0, "sizes_of_the_largest_moments_within_atomic_spheres_μB": {"Ni": 1.2}}, "structure": {"cell": {"a": 6.389, "c": 16.688}, "sites": [["Ni", "3a", 0, 0, 0], ["Pd", "3a", 0, 0, 0.1946], ["Pd", "3a", 0, 0, 0.499], ["Pd", "3a", 0, 0, 0.6928], ["Se", "9b", 0.0044, 0.7037, 0.093], ["Se", "9b", 0.0145, 0.3608, 0.2643]], "relaxed_in": "r²SCAN", "starting_structure": "a calculated one from the Alexandria database"}, "ground_state": {"method": "r²SCAN", "program": "dft", "energy_above_hull_meV_per_atom": 60, "band_gap_eV": 0.0, "magnetic_order": "antiferromagnetic", "kind_of_order_is_decided_in_this_method": false}, "notes_on_the_results": {"notes": ["The remaining notes are on the crystal's structure and ground state.", "The magnetic order is undecided, since the lowest states are too close to rank with confidence. DFT often gives a metal weak moments that the real one lacks, so this one's may not be real."]}, "run_times": {"this_property": ["HSE06 single point with band energies, 2 runs (20 atoms, 48 k-points, bands at 12 k-points, spin-polarised): 4.0 to 4.3 min each on 32 vCPUs (AMD EPYC).", "PBEsol+U single point, 6 runs (20 atoms, 12 k-points, spin-polarised): 22 to 31 s each on 4 vCPUs (AMD EPYC), summing to 2.8 min.", "PBEsol+U search for the lowest filling of the orbitals (20 atoms, 12 k-points, spin-polarised, light settings): 6.5 min on 4 vCPUs (AMD EPYC).", "Together these used 5.0 vCPU-hours."]}}